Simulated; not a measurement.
{"formula": "Mg2TaPt3Sb3", "space_group": "Cc", "property": "refractive index and optical absorption", "method": {"name": "r²SCAN with spin–orbit coupling, by independent particles, with the shift that would give HSE06's gap without the coupling, and without excitons, local fields or phonons", "program": "dft"}, "notes": ["Optical spectrum by independent particles, in the DFT code with r²SCAN and spin–orbit coupling, on the structure that r²SCAN relaxed, without excitons, local fields or phonons. Each transition is smeared by 0.1 eV, which limits how well an onset is placed.", "The remaining notes are on the crystal's structure and ground state.", "The ground state's band edges weren't searched for again with spin–orbit coupling, so its gap with that may be too wide. The ground state's two gaps alone don't show whether spin–orbit coupling has inverted the bands."], "caution": "Some of these results are doubtful; see the notes after them.", "structure": {"cell": {"a": 7.7, "b": 13.325, "c": 7.707, "beta": 109.57}, "sites": [["Mg", "4a", 0, 0.0834, 0], ["Mg", "4a", 0.0059, 0.2519, 0.5007], ["Ta", "4a", 0.0054, 0.4174, 0.0018], ["Pt", "4a", 0.3628, 0.416, 0.1215], ["Pt", "4a", 0.3855, 0.2409, 0.6226], ["Pt", "4a", 0.3906, 0.0744, 0.1376], ["Sb", "4a", 0.2429, 0.085, 0.7559], ["Sb", "4a", 0.2567, 0.2462, 0.2503], ["Sb", "4a", 0.2635, 0.4114, 0.7489]], "relaxed_in": "r²SCAN", "starting_structure": "a calculated one from the Open Quantum Materials Database"}, "values": {"refractive_index_at_589_nm": null, "onset_of_direct_absorption_at_1_per_μm_eV": null}, "ground_state": {"method": "r²SCAN", "program": "dft", "energy_above_hull_meV_per_atom": 0, "magnetic_order": "none"}, "notes_on_the_results": {"notes": ["Since the unshifted direct gap with the coupling is so narrow, none of the figures in these notes is given as a value.", "Every transition is moved up by 0.21 eV, which without the coupling would make the least direct gap 0.44 eV, as in HSE06. The coupling narrows r²SCAN's least direct gap by 0.10 eV, to 0.12 eV, which the shift makes 0.33 eV. It narrows r²SCAN's band gap by 0.11 eV, and the same change turns the 0.44 eV in HSE06 into 0.33 eV.", "Averaged over polarisations, absorption reaches 1 per μm (10⁴ cm⁻¹) at 0.33 eV, which is at the band gap of 0.33 eV, and 10 per μm at 1.17 eV. At 589 nm (2.10 eV) it is 32 per μm.", "Some polarisation reaches 1 per μm at 0.33 eV, and at 0.45 eV all of them do, a spread of 0.12 eV. The first polarisation lies at 11° from c and the last nearly perpendicular to the bc plane, 84° apart.", "Up to 7 eV, the mean ε₂, smoothed by 0.1 eV, has a peak of 17 at 2.8 eV.", "With the ions held, the mean permittivity is 21.51 in the static limit, for a long-wave index of 4.64 and a birefringence of 0.419. At 589 nm the mean refractive index is 4.47 (4.32 at 32° from a, 4.55 at 51° from c and 4.55 along b), with a birefringence of 0.235. That photon's energy lies above the direct gap, so the index there is the real part of a complex one, and can change fast with the wavelength. The mean index doesn't rise from 656 nm to 486, where it is 4.57 and 4.25, so it has no Abbe number.", "Sunlight (AM1.5G) offers 68.3 mA/cm² above the band gap of 0.33 eV, of which a film 500 nm thick on a mirror, with no reflection at its front, absorbs 67.2. With only the radiative loss of a perfect absorber with that gap, the film's efficiency would be 6.3%.", "Without the coupling, by the same functional and shift, absorption would reach 1 per μm at 0.56 eV, which is 0.12 eV above its band gap of 0.44 eV; the spread between polarisations would be 0.14 eV; at 589 nm the absorption would be 31 per μm and the index 4.39; the film's efficiency would be 11.3%.", "The shift exceeds the unshifted direct gap with the coupling, so the strength of the absorption near the edge is uncertain. The coupling could be strong enough here to have inverted the bands, which this crystal's symmetry wouldn't show. If it has, this isn't an ordinary insulator's spectrum. With the coupling the unshifted direct gap is under 0.15 eV. In this sum one k-point at so narrow a gap stands for its whole cell of the mesh, or is missed, so the absorption near the edge and the permittivity can be out several times over.", "The remaining notes are on the crystal's structure and ground state.", "Without spin–orbit coupling, a narrow gap in r²SCAN of a compound of Sb, Te, Hg or Tl can be too wide as well as too narrow."], "on_the_method": {"known_error": "Our tests don't cover a spectrum that fails its checks."}}, "run_times": {"this_property": ["r²SCAN single point (18 atoms, 3×3×3 k-mesh): 18 s on 4 vCPUs (AMD EPYC).", "HSE06 single point with band energies, 2 runs (18 atoms, 36 k-points): 50 s (bands at 1 k-point) and 75 s (bands at 5 k-points) on 16 vCPUs (AMD EPYC).", "r²SCAN+SOC single point with band energies (18 atoms, 36 k-points, with a search for the band edges over many further k-points): 49 s on 16 vCPUs (AMD EPYC).", "r²SCAN+SOC ground state and band symmetries (18 atoms, 4×4×4 k-mesh): 3.9 min on 16 vCPUs (AMD EPYC).", "r²SCAN+SOC single point with independent-particle optics (18 atoms, 4×4×4 k-mesh, 8×8×8 k-mesh for the optics, 488 bands): 14 min on 16 vCPUs (AMD EPYC).", "r²SCAN single point with independent-particle optics, 2 runs (18 atoms, 244 bands): 86 s (100 k-points, k·p interpolation between the k-points) and 2.0 min (4×4×4 k-mesh, 8×8×8 k-mesh for the optics) on 16 vCPUs (AMD EPYC).", "Together these used 6.5 vCPU-hours."]}}